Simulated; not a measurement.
{"title": "First ligand exchange, on β-Si₃N₄(0001) with 6.0 NH₂ and 6.0 NH per nm²: SiPh(OMe)₃ binds at N–H and loses OMe as MeOH", "sort": "first ligand exchange", "process": "Steps of this sort occur in an inhibitor's adsorption for area-selective deposition. These molecules and this surface are one of many combinations that were calculated for comparison, and need not be a working process.", "equation": "N–H* + SiPh(OMe)₃ → N–SiPh(OMe)₂* + MeOH", "notation": "A star marks what is bound to the surface. Ph is phenyl and OMe is methoxo.", "surface": "β-Si₃N₄(0001) with 6.0 NH₂ and 6.0 NH per nm²", "molecules": ["SiPh(OMe)₃, trimethoxy(phenyl)silane", "MeOH, methanol"], "series": [{"series": "on several surfaces: SiPh(OMe)₃ binds at X–H and loses OMe as MeOH", "what_changes": "the surface", "here": "β-Si₃N₄(0001) with 6.0 NH₂ and 6.0 NH per nm²"}, {"series": "on β-Si₃N₄(0001) with 6.0 NH₂ and 6.0 NH per nm²: a precursor of Si binds at N–H and loses OMe as MeOH", "what_changes": "the rest of the precursor", "here": "SiPh(OMe)₃"}], "method": {"slab": "The slab was cut from the bulk crystal, with five atomic planes. Its lowest layers are held at the bulk's places, and their cut bonds are capped with H. Its top was annealed with the learned potential PET-MAD-S 1.6, and r²SCAN+rVV10 then chose among several forms. The cell has r²SCAN+rVV10's own lattice constants. The crystal's own narrow channels run straight through the slab, to its held back. For this record DFT relaxed all but the 60 held atoms of the slab's 159 (Si₄₅N₆₉H₄₅), in a periodic cell of 13.16 by 13.16 Å at 120° (1.50 nm²) that is 27.5 Å high.", "dft": "Plane-wave PAW DFT in our DFT code, with a cutoff of 540 eV (around which the plane waves fade out), the Γ point alone, Gaussian smearing of 0.01 eV and a dipole correction. Each gas is one molecule in a box, at the same cutoff. Structures were converged on r²SCAN+rVV10's own forces, to 0.03 eV/Å unless a doubt says otherwise, by our optimiser, in which a learned potential only chooses the next point. Each energy is then a single point with a search for lower electronic states, magnetic ones included. The values in HSE06-D3(BJ), rev-vdW-DF2, RPBE and ωB97M-V are such single points on r²SCAN+rVV10's structures, and not those methods' own minima or saddles. RPBE has no dispersion term, so can put a state that dispersion binds, as it does a large adsorbed molecule, far too high.", "search": "Paths were searched with the potential PET-MAD (PET-MAD-S 1.6, learned from r²SCAN without spin), with D3(BJ) added. From 8 choices of reacting atoms it relaxed 224 poses with the bonds half made, tried to climb from 32 of them to saddles, and drove the bonds from 20 other starts, and found 28 paths, repeats included. The choices were of these sorts: at an NH₂ bonded to one Si, with that group's own hydrogen; at an NH bonded to two Si, with that group's own hydrogen; at an NH₂ bonded to one Si, whose proton is passed on by an NH bonded to two Si; at an NH bonded to two Si, whose proton is passed on by an NH₂ bonded to one Si. A second learned potential made 192 further searches for saddles and relaxed 200 poses of the adsorbed gas. The path that is given began as the second potential's proposal. 7 of the lowest paths were then tried in DFT. The record gives one that runs downhill from the gas if there is one, and otherwise the lowest, preferring those without side reactions. Each saddle has a negative curvature in DFT, and was followed down on both sides. A lower path, or another reaction altogether, may exist. Any barrier between the gas and the path's start wasn't searched for in DFT.", "zero_point_terms": "They are harmonic, from the vibrations of 13 atoms at and around the reacting bonds, with all the others held. Each is for r²SCAN+rVV10's own states, and needn't suit a method whose value is between others. None is given for a value whose free molecule isn't wholly among those atoms.", "warnings": "The optimiser's points go through the program's interface for dynamics, which can warn of a trajectory's energy whenever the search jumps to an unrelated structure. A real change of electronic state at a given structure shows against its single point, and is then listed as a doubt."}, "known_errors": ["This sort of step missed our check against measurements. Against 4 measured apparent activation energies, of silanes with silica's OH and of water with Al–CH₃, with zero-point terms added, r²SCAN+rVV10 was off by 0.27 eV on average (31% of their mean size), and too low in 2. On the same structures the error was 0.26 eV (30%) in HSE06-D3(BJ), 0.28 eV (33%) in rev-vdW-DF2, 0.48 eV (56%) in RPBE. Of 5 differences over 0.3 eV between those cases, r²SCAN+rVV10 had the right sign in 3, and was off by 0.45 eV (55%) on average. One reference was measured in supercritical CO₂, and one is our slope through two measured rates. No barrier of a metal precursor, or on a nitride, was checked. As a rough test of energies, one molecule's ligand exchanges in r²SCAN+rVV10 released this share of a whole cycle's measured heat, which includes the film's condensation: 72% for Al₂O₃.", "In 97 random steps of this kind, searched with one potential, a second search with twice the tries found a path more than 0.1 eV lower, or one with no barrier, in 16, where barriers averaged 0.9 eV. Three slower ones hadn't ended, and neither search can find a mechanism that wasn't among its routes.", "On our structures, mostly of non-metals, VASP's single points repeated 133 of r²SCAN+rVV10's barriers to 0.008 eV on average (1% of their mean size), and 159 reaction energies to 0.012 eV (1%). A finer k-mesh moved such values by under 0.01 eV on average (under 1%), and by 0.17 eV at most.", "Energies are electronic ones, extrapolated to no smearing, with no zero-point, thermal or entropy terms and no spin–orbit coupling. They hold for this slab and coverage, and the slab's size wasn't varied for this case."], "doubts": ["Some of these results are doubtful; see the notes after them."], "reacting_bonds": {"site_and_mechanism": "at an NH₂ bonded to one Si, with that group's own hydrogen", "bonds_to_form": ["H137–O178", "Si160–N134"], "bonds_to_break": ["N134–H137", "Si160–O178"]}, "outcome": "One saddle was found on the path.", "values": [{"quantity": "barrier", "definition": "The energy of the saddle less that of the adsorbed complex. The path itself starts 0.47 eV above the latter, and no barrier between those two was calculated.", "eV": {"r²SCAN+rVV10": 1.08, "HSE06-D3(BJ)": 1.13, "rev-vdW-DF2": 1.08, "RPBE": 1.71, "ωB97M-V": 1.18}, "agreement": "The slab's 4 methods with dispersion span 0.10 eV, or 9% of r²SCAN+rVV10's value.", "zero_point_term_to_add_eV": {"r²SCAN+rVV10": -0.11}}, {"quantity": "saddle's energy from the gas", "definition": "The energy of the saddle less that of the reactants apart. It's negative where the saddle lies below the gas's level.", "eV": {"r²SCAN+rVV10": 0.33, "HSE06-D3(BJ)": 0.3, "rev-vdW-DF2": 0.41, "RPBE": 2.01, "ωB97M-V": 0.38}, "agreement": "The slab's 4 methods with dispersion agree on the sign, and span 0.11 eV, or 33% of r²SCAN+rVV10's value. RPBE, without dispersion, has the same sign as r²SCAN+rVV10."}, {"quantity": "reverse barrier", "definition": "The energy of the saddle less that of the path's end.", "eV": {"r²SCAN+rVV10": 0.95, "HSE06-D3(BJ)": 1.11, "rev-vdW-DF2": 0.93, "RPBE": 1.35, "ωB97M-V": 1.06}, "agreement": "The slab's 4 methods with dispersion span 0.18 eV, or 19% of r²SCAN+rVV10's value.", "zero_point_term_to_add_eV": {"r²SCAN+rVV10": -0.11}}, {"quantity": "largest rise", "definition": "Each method's own largest rise from one state to a later one, between the reactants and the products, among the states that it calculated. In r²SCAN+rVV10 it's from the adsorbed complex to the saddle.", "eV": {"r²SCAN+rVV10": 1.08, "HSE06-D3(BJ)": 1.13, "rev-vdW-DF2": 1.08, "RPBE": 2.01, "ωB97M-V": 1.18}, "agreement": "The slab's 4 methods with dispersion span 0.10 eV, or 9% of r²SCAN+rVV10's value.", "zero_point_term_to_add_eV": {"r²SCAN+rVV10": -0.11}}, {"quantity": "adsorption energy", "definition": "The energy of the adsorbed complex less that of the reactants apart. It's negative where the gas binds, before it reacts. Only places near the reacting sites were searched.", "eV": {"r²SCAN+rVV10": -0.75, "HSE06-D3(BJ)": -0.83, "rev-vdW-DF2": -0.66, "RPBE": 0.3, "ωB97M-V": -0.8}, "agreement": "The slab's 4 methods with dispersion agree on the sign, and span 0.17 eV, or 23% of r²SCAN+rVV10's value. RPBE, without dispersion, has the opposite sign to r²SCAN+rVV10."}, {"quantity": "reaction energy", "definition": "The energy of the products apart less that of the reactants apart. It's negative where the step releases energy. The surface after was relaxed from this path's end, and may not be in its lowest form.", "eV": {"r²SCAN+rVV10": -0.14, "HSE06-D3(BJ)": -0.35, "rev-vdW-DF2": -0.11, "RPBE": 0.62, "ωB97M-V": -0.23}, "agreement": "The slab's 4 methods with dispersion agree on the sign, and span 0.24 eV, or 171% of r²SCAN+rVV10's value. RPBE, without dispersion, has the opposite sign to r²SCAN+rVV10."}, {"quantity": "reaction energy to the lowest product found", "definition": "The same equation's energy, to the lowest product of a separate search over sites and conformers, which a learned potential proposed and DFT relaxed. No path to that product was calculated. This case's series take this value. Its route or site, before it relaxed: at an NH₂ bonded to one Si, with that group's own hydrogen. In it N134 is bonded to H140, Si160 and Si86; Si160 is bonded to O173, O183, N134 and C166. It's the lower of the two in r²SCAN+rVV10, but in RPBE the product of the plain reaction energy lies lower.", "eV": {"r²SCAN+rVV10": -0.21, "HSE06-D3(BJ)": -0.41, "rev-vdW-DF2": -0.16, "RPBE": 0.69, "ωB97M-V": -0.3}, "agreement": "The slab's 4 methods with dispersion agree on the sign, and span 0.25 eV, or 119% of r²SCAN+rVV10's value. RPBE, without dispersion, has the opposite sign to r²SCAN+rVV10."}, {"quantity": "reaction energy before anything leaves", "definition": "The energy of the path's end less that of the reactants apart.", "eV": {"r²SCAN+rVV10": -0.61, "HSE06-D3(BJ)": -0.81, "rev-vdW-DF2": -0.52, "RPBE": 0.67, "ωB97M-V": -0.67}, "agreement": "The slab's 4 methods with dispersion agree on the sign, and span 0.29 eV, or 48% of r²SCAN+rVV10's value. RPBE, without dispersion, has the opposite sign to r²SCAN+rVV10."}, {"quantity": "desorption energy of what leaves", "definition": "The energy of the products apart less that of the path's end. It includes the surface's relaxation afterwards, and no barrier to it was searched for.", "eV": {"r²SCAN+rVV10": 0.47, "HSE06-D3(BJ)": 0.45, "rev-vdW-DF2": 0.42, "RPBE": -0.05, "ωB97M-V": 0.45}, "agreement": "The slab's 4 methods with dispersion agree on the sign, and span 0.05 eV, or 11% of r²SCAN+rVV10's value. RPBE, without dispersion, has the opposite sign to r²SCAN+rVV10.", "zero_point_term_to_add_eV": {"r²SCAN+rVV10": -0.05}}], "rate_constants": {"about": "log₁₀ of rates in s⁻¹ over one saddle at one site, by harmonic transition-state theory. Each takes its method's energies, and r²SCAN+rVV10's quantum vibrations of the atoms that the zero-point terms cover, with those under 50 cm⁻¹ raised to that. The spread is that of the methods with dispersion. It isn't the whole error, since tunnelling, other paths, anharmonic motion and the other atoms' entropy are left out. None is given where a barrier is too low for the theory, or from a molecule that the method binds by under 3kT. They haven't been checked against measurements, and aren't rates of growth or etching.", "tables": [{"of": "From the adsorbed complex over the saddle. The molecule can desorb instead, so this doesn't rank gases by how readily they react.", "rates": [{"celsius": 100, "log10_per_second": {"r²SCAN+rVV10": -0.9, "HSE06-D3(BJ)": -1.5, "rev-vdW-DF2": -0.8, "RPBE": null, "ωB97M-V": -2.2}, "spread_in_decades": 1.4}, {"celsius": 200, "log10_per_second": {"r²SCAN+rVV10": 1.8, "HSE06-D3(BJ)": 1.3, "rev-vdW-DF2": 1.9, "RPBE": null, "ωB97M-V": 0.8}, "spread_in_decades": 1.1}, {"celsius": 300, "log10_per_second": {"r²SCAN+rVV10": 3.6, "HSE06-D3(BJ)": 3.2, "rev-vdW-DF2": 3.7, "RPBE": null, "ωB97M-V": 2.8}, "spread_in_decades": 0.9}, {"celsius": 400, "log10_per_second": {"r²SCAN+rVV10": 4.9, "HSE06-D3(BJ)": 4.5, "rev-vdW-DF2": 5.0, "RPBE": null, "ωB97M-V": 4.2}, "spread_in_decades": 0.8}]}, {"of": "Backwards from the path's end over the saddle. The molecule can desorb instead, so this doesn't rank gases by how readily they react.", "rates": [{"celsius": 100, "log10_per_second": {"r²SCAN+rVV10": 0.5, "HSE06-D3(BJ)": -1.6, "rev-vdW-DF2": 0.7, "RPBE": null, "ωB97M-V": -1.0}, "spread_in_decades": 2.3}, {"celsius": 200, "log10_per_second": {"r²SCAN+rVV10": 2.9, "HSE06-D3(BJ)": 1.2, "rev-vdW-DF2": 3.0, "RPBE": null, "ωB97M-V": 1.7}, "spread_in_decades": 1.8}, {"celsius": 300, "log10_per_second": {"r²SCAN+rVV10": 4.5, "HSE06-D3(BJ)": 3.1, "rev-vdW-DF2": 4.6, "RPBE": null, "ωB97M-V": 3.5}, "spread_in_decades": 1.5}, {"celsius": 400, "log10_per_second": {"r²SCAN+rVV10": 5.6, "HSE06-D3(BJ)": 4.4, "rev-vdW-DF2": 5.7, "RPBE": null, "ωB97M-V": 4.7}, "spread_in_decades": 1.3}]}]}, "states": {"about": "All of these are r²SCAN+rVV10's, unless a key names another method. An atom's number is its place in the cell, and a bonded neighbour is any atom within about 1.3 times the sum of the covalent radii, which at a saddle can be a mere contact. Energies count from the surface before the step, with any arriving gas far away. An imaginary wavenumber is from DFT's curvature along a direction that the optimiser's model gave, so its size is a lower limit. Stiff vibrations are the harmonic ones above 1300 cm⁻¹, of the atoms around the reacting bonds alone. A slab's gap and edges are those of the whole thin slab at its k-points, surface states and underside included, so they aren't the material's own. Where a molecule has no bound empty level, its LUMO is a state of its box. The dipole is the whole cell's, and is positive where its positive end is on top.", "in_order": [{"state": "the surface before the step", "is": "a minimum", "lengths_Å": {"N134–H137": 1.01}, "stiff_vibrations_per_cm": [1534, 3525, 3625], "bonded_neighbours_Å": {"N134": "H140 1.01, H137 1.01, Si86 1.73", "H137": "N134 1.01"}, "bader_charges_e": {"N134": -1.57, "H137": 0.36}, "gap_eV": {"r²SCAN+rVV10": 3.73, "HSE06-D3(BJ)": 4.21}, "band_edges_from_the_vacuum_eV": {"r²SCAN+rVV10": {"highest_filled": -4.25, "lowest_empty": -0.52}, "HSE06-D3(BJ)": {"highest_filled": -4.84, "lowest_empty": -0.63}}, "dipole_e_Å": 0.76}, {"state": "the arriving gas", "is": "a molecule of SiC₉H₁₄O₃", "lengths_Å": {"Si160–O178": 1.63}, "stiff_vibrations_per_cm": [1481, 1496, 1499, 3002, 3070, 3103], "bonded_neighbours_Å": {"Si160": "O178 1.63, O183 1.63, O173 1.64, C166 1.85", "O178": "C177 1.42, Si160 1.63"}, "bader_charges_e": {"Si160": 3.23, "O178": -1.42}, "homo_lumo_gap_eV": {"r²SCAN+rVV10": 5.14, "HSE06-D3(BJ)": 5.9}}, {"state": "the adsorbed complex", "is": "a minimum off the path, the lowest that was found with the gas whole, which may lie at another site", "energy_eV": -0.75, "lengths_Å": {"Si160–O178": 1.63, "O173–H147": 2.07, "O178–H155": 2.22}, "bonded_neighbours_Å": {"H147": "N143 1.01", "H155": "N152 1.01", "Si160": "O178 1.63, O173 1.63, O183 1.64, C166 1.85", "O173": "C172 1.42, Si160 1.63", "O178": "C177 1.43, Si160 1.63"}, "bader_charges_e": {"H147": 0.4, "H155": 0.4, "Si160": 3.23, "O173": -1.43, "O178": -1.42, "sum over the atoms from the gas": 0.0}, "gap_eV": {"r²SCAN+rVV10": 2.63, "HSE06-D3(BJ)": 3.56}, "dipole_e_Å": 1.0}, {"state": "the path's start", "is": "a minimum", "energy_eV": -0.28, "lengths_Å": {"H137–O178": 2.27, "Si160–N134": 1.93, "N134–H137": 1.02, "Si160–O178": 1.74}}, {"state": "the saddle", "is": "a saddle", "energy_eV": 0.33, "lengths_Å": {"H137–O178": 1.31, "Si160–N134": 1.81, "N134–H137": 1.19, "Si160–O178": 2.22}, "angles_deg": {"N134–H137–O178": 140, "Si160–O178–H137": 66, "H137–N134–Si160": 84, "O178–Si160–N134": 71}, "imaginary_wavenumber_per_cm": 777, "bonded_neighbours_Å": {"N134": "H140 1.03, H137 1.19, Si86 1.78, Si160 1.81", "H137": "N134 1.19", "Si160": "O173 1.64, O183 1.68, O178 2.22, N134 1.81, C166 1.87", "O178": "C177 1.40, Si160 2.22"}, "bader_charges_e": {"N134": -1.88, "H137": 0.54, "Si160": 3.18, "O178": -1.24}, "gap_eV": {"r²SCAN+rVV10": 3.24, "HSE06-D3(BJ)": 4.16}, "dipole_e_Å": 0.62}, {"state": "the path's end", "is": "a minimum", "energy_eV": -0.61, "lengths_Å": {"H137–O178": 0.98, "Si160–N134": 1.68, "N134–H137": 5.35, "Si160–O178": 5.59}, "bonded_neighbours_Å": {"N134": "H140 1.02, Si160 1.68, Si86 1.72", "H137": "O178 0.98", "Si160": "O173 1.65, O183 1.65, N134 1.68, C166 1.86", "O178": "H137 0.98, C177 1.42"}, "bader_charges_e": {"N134": -2.06, "H137": 0.59, "Si160": 3.21, "O178": -1.17}, "gap_eV": {"r²SCAN+rVV10": 2.96, "HSE06-D3(BJ)": 3.88}, "dipole_e_Å": 0.74}, {"state": "the surface after the step", "is": "a minimum", "lengths_Å": {"Si160–N134": 1.68}, "stiff_vibrations_per_cm": [3283], "bonded_neighbours_Å": {"N134": "H140 1.03, Si160 1.68, Si86 1.72", "Si160": "O173 1.65, O183 1.65, N134 1.68, C166 1.86"}, "bader_charges_e": {"N134": -2.06, "Si160": 3.21}, "gap_eV": {"r²SCAN+rVV10": 2.84, "HSE06-D3(BJ)": 3.76}, "band_edges_from_the_vacuum_eV": {"r²SCAN+rVV10": {"highest_filled": -4.06, "lowest_empty": -1.22}, "HSE06-D3(BJ)": {"highest_filled": -4.64, "lowest_empty": -0.88}}, "dipole_e_Å": 0.92}, {"state": "the leaving gas", "is": "a molecule of CH₄O", "lengths_Å": {"H137–O178": 0.96}, "stiff_vibrations_per_cm": [1376, 1475, 1495, 1508, 2989, 3037, 3113, 3832], "bonded_neighbours_Å": {"H137": "O178 0.96", "O178": "H137 0.96, C177 1.42"}, "bader_charges_e": {"H137": 0.56, "O178": -1.11}, "homo_lumo_gap_eV": {"r²SCAN+rVV10": 6.43, "HSE06-D3(BJ)": 7.07}}]}, "structures": {"about": "Positions in Å of the reacting groups and the atoms that hold them, with the vacuum along +z. The slab is periodic in its plane, so two bonded atoms may be printed a cell apart. The minima and saddles are r²SCAN+rVV10's.", "the path's start": "Si86 1.52 9.85 12.97; N134 1.94 8.87 14.44; H137 2.88 8.50 14.30; H140 1.35 8.04 14.38; Si160 1.87 9.56 16.25; C161 2.10 8.02 18.68; C162 1.75 7.03 19.59; C163 0.68 6.19 19.31; C164 -0.05 6.35 18.14; C165 0.30 7.37 17.25; C166 1.38 8.22 17.49; H167 2.97 8.64 18.89; H168 2.31 6.91 20.51; H169 0.41 5.40 20.01; H170 -0.88 5.70 17.92; H171 -0.30 7.52 16.36; C172 3.08 11.63 17.62; O173 2.10 11.15 16.73; H174 2.86 11.33 18.65; H175 4.08 11.27 17.37; H176 3.07 12.73 17.58; C177 4.12 7.97 16.19; O178 3.58 9.26 16.32; H179 4.50 7.78 15.17; H180 3.40 7.18 16.44; H181 4.98 7.86 16.86; C182 -0.67 10.50 16.70; O183 0.24 9.93 15.78; H184 -1.54 10.87 16.15; H185 -1.02 9.75 17.43; H186 -0.23 11.33 17.26", "the saddle": "Si86 1.52 9.84 12.99; N134 1.93 8.91 14.46; H137 3.04 8.75 14.85; H140 1.57 7.96 14.31; Si160 1.63 9.48 16.16; C161 2.14 7.98 18.59; C162 1.88 6.97 19.50; C163 0.86 6.06 19.25; C164 0.09 6.18 18.10; C165 0.35 7.22 17.20; C166 1.39 8.13 17.42; H167 2.97 8.66 18.78; H168 2.47 6.88 20.40; H169 0.66 5.26 19.96; H170 -0.71 5.48 17.90; H171 -0.28 7.33 16.33; C172 3.26 11.23 17.55; O173 2.20 10.94 16.65; H174 2.96 11.02 18.58; H175 4.15 10.64 17.31; H176 3.49 12.29 17.47; C177 4.39 7.75 16.45; O178 3.76 8.90 15.93; H179 5.19 7.42 15.77; H180 3.70 6.91 16.59; H181 4.84 7.97 17.43; C182 -0.76 10.53 16.88; O183 0.05 9.94 15.88; H184 -1.70 10.83 16.41; H185 -0.97 9.82 17.69; H186 -0.28 11.41 17.31", "the path's end": "Si86 1.52 9.82 13.01; N134 1.96 8.90 14.39; H137 6.90 7.43 15.83; H140 1.82 7.91 14.20; Si160 2.26 9.25 16.01; C161 2.81 6.67 17.04; C162 2.51 5.46 17.65; C163 1.26 5.28 18.23; C164 0.32 6.31 18.21; C165 0.64 7.52 17.60; C166 1.89 7.72 17.01; H167 3.78 6.80 16.55; H168 3.24 4.66 17.67; H169 1.01 4.33 18.71; H170 -0.65 6.16 18.66; H171 -0.10 8.31 17.57; C172 4.61 9.62 17.39; O173 3.85 9.65 16.19; H174 4.05 9.15 18.21; H175 5.52 9.04 17.22; H176 4.88 10.63 17.69; C177 6.67 6.00 17.18; O178 7.38 7.08 16.60; H179 6.55 5.17 16.48; H180 5.69 6.30 17.55; H181 7.26 5.64 18.02; C182 1.54 11.17 17.73; O183 1.31 10.50 16.49; H184 0.71 11.85 17.91; H185 1.59 10.46 18.56; H186 2.46 11.75 17.70"}, "notes_on_the_results": {"doubts": ["The path's start lies 0.47 eV above the adsorbed complex. No path up to it was converged, so a higher saddle may lie there. Or a much easier way may start from that complex."]}, "run_times": ["search for the step's paths with the learned potential PET-MAD and D3(BJ) (186 atoms): 16,730 s on 16 vCPUs (AMD EPYC).", "first guesses at the step's saddles with the learned potential PET-MAD and D3(BJ) (186 atoms): 894 s on 16 vCPUs (AMD EPYC).", "searches for saddles and their ends with a learned potential, and not DFT, 3 runs (186 atoms): 68 to 739 s each on one shared H100.", "turning groups about their bonds, with no energies: 6 s on 4 vCPUs (Intel Xeon).", "relaxations with a learned potential, and not DFT, 2 runs (180 to 186 atoms): 58 to 77 s each on one shared H100.", "checks of the proposed structures with the learned potential PET-MAD and D3(BJ), 2 runs (186 atoms): 93 to 3,384 s each on 8 vCPUs (AMD EPYC).", "r²SCAN+rVV10 relaxation in our DFT code, with the learned potential PET-MAD choosing the steps, 10 runs (159 to 186 atoms): 39 to 279 s each on 16 vCPUs (AMD EPYC, Intel Xeon).", "r²SCAN+rVV10 single point in our DFT code, with a search for lower electronic states, 13 runs (159 to 186 atoms): 52 to 206 s each on 16 vCPUs (AMD EPYC).", "r²SCAN+rVV10 relaxation of a molecule in our DFT code, with the learned potential PET-MAD choosing the steps (27 atoms): 42 s on 16 vCPUs (AMD EPYC).", "r²SCAN+rVV10 single point of a molecule in our DFT code, with a search for lower electronic states (27 atoms): 62 s on 16 vCPUs (AMD EPYC).", "r²SCAN+rVV10 search for saddles and their ends in our DFT code, with the learned potential PET-MAD choosing the steps (186 atoms): 1,557 s on 16 vCPUs (Intel Xeon).", "search for the lowest product with the learned potential PET-MAD and D3(BJ) (186 atoms): 1,354 s on 16 vCPUs (AMD EPYC).", "r²SCAN+rVV10 relaxation of a molecule in our DFT code, with the learned potential PET-MAD choosing the steps, 2 runs (6 atoms): 26 to 27 s each on 8 vCPUs (AMD EPYC).", "r²SCAN+rVV10 single point of a molecule in our DFT code, with a search for lower electronic states, 2 runs (6 atoms): 22 to 36 s each on 8 vCPUs (AMD EPYC).", "rev-vdW-DF2 single point in our DFT code, with a search for lower electronic states, 2 runs (159 to 180 atoms): 59 to 125 s each on 16 vCPUs (AMD EPYC).", "RPBE single point in our DFT code, with a search for lower electronic states, 2 runs (159 to 180 atoms): 32 to 49 s each on 16 vCPUs (AMD EPYC).", "HSE06-D3(BJ) single point in our DFT code, with a search for lower electronic states, 2 runs (159 to 180 atoms): 15 to 16 s each on one H200.", "ωB97M-V single point in our DFT code, with a search for lower electronic states, 2 runs (159 to 180 atoms): 24 to 27 s each on one H200.", "rev-vdW-DF2 single point of a molecule in our DFT code, with a search for lower electronic states (27 atoms): 36 s on 16 vCPUs (AMD EPYC).", "RPBE single point of a molecule in our DFT code, with a search for lower electronic states (27 atoms): 26 s on 16 vCPUs (Intel Xeon).", "HSE06-D3(BJ) single point of a molecule in our DFT code, with a search for lower electronic states (27 atoms): 10 s on one H200.", "ωB97M-V single point of a molecule in our DFT code, with a search for lower electronic states (27 atoms): 22 s on one H200.", "rev-vdW-DF2 single point of a molecule in our DFT code, with a search for lower electronic states (6 atoms): 23 s on 8 vCPUs (Intel Xeon).", "RPBE single point of a molecule in our DFT code, with a search for lower electronic states (6 atoms): 14 s on 8 vCPUs (Intel Xeon).", "HSE06-D3(BJ) single point of a molecule in our DFT code, with a search for lower electronic states (6 atoms): 24 s on 8 vCPUs (Intel Xeon).", "ωB97M-V single point of a molecule in our DFT code, with a search for lower electronic states (6 atoms): 50 s on 8 vCPUs (AMD EPYC).", "rev-vdW-DF2 single points on 4 structures in our DFT code, with a search for lower electronic states (186 atoms): 266 s on 16 vCPUs (AMD EPYC).", "RPBE single points on 4 structures in our DFT code, with a search for lower electronic states (186 atoms): 183 s on 16 vCPUs (Intel Xeon).", "HSE06-D3(BJ) single points on 4 structures in our DFT code, with a search for lower electronic states (186 atoms): 54 s on one H200.", "ωB97M-V single points on 4 structures in our DFT code, with a search for lower electronic states (186 atoms): 114 s on one H200.", "r²SCAN+rVV10 force constants by finite differences in our DFT code, 6 runs (27 to 186 atoms): 374 to 1,183 s each on 16 vCPUs (AMD EPYC, Intel Xeon).", "r²SCAN+rVV10 force constants by finite differences in our DFT code (6 atoms): 142 s on 8 vCPUs (Intel Xeon)."]}